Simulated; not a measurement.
{"formula": "CaTiSiO5", "space_group": "C2/c", "property": "large polarons", "method": {"name": "r²SCAN, by Fröhlich's model and Feynman's solution of it, from the band masses, the Born charges and the vibrations at Γ", "program": "dft", "known_error": "In our tests on six simple semiconductors and halides, the electrons' coupling lay within 20% of the value that follows from measurements in five (listed by Devreese, arXiv:cond-mat/0004497) and was half of it in CuCl (whose measured phonon we took from memory), and holes, edges of d or f bands and compounds of Pb, Bi or Po weren't tested."}, "notes": ["Masses are in electron masses, at the polar phonons' energy from each band edge, and α is the Fröhlich coupling. The model leaves out short-range forces, which can trap a carrier whatever its α.", "Here k is in the reciprocal vectors of the cell that is given.", "The remaining notes are on the crystal's structure and ground state.", "A measured crystal that otherwise matches it is reported with a distortion to a lower symmetry, which the calculated one lacks.", "In a wide-gap oxide of Ti, V, Nb, Ta, Mo or W, the gap in r²SCAN is typically 0 to 15% below the measured edge of absorption, by our tests."], "values": {"electron_frohlich_coupling": 4.76, "electron_polaron_binding_meV": 382, "electron_polaron_mass_m_e": null, "hole_frohlich_coupling": 5.6, "hole_polaron_binding_meV": null, "hole_polaron_mass_m_e": null, "mean_longitudinal_polar_phonon_meV": 76}, "structure": {"cell": {"a": 6.574, "b": 8.697, "c": 7.038, "beta": 113.81}, "sites": [["Ca", "4e", 0, 0.3296, 0.25], ["Ti", "4a", 0, 0, 0], ["Si", "4e", 0, 0.681, 0.25], ["O", "4e", 0, 0.0702, 0.25], ["O", "8f", 0.1013, 0.2125, 0.6169], ["O", "8f", 0.1853, 0.4352, 0.9102]], "relaxed_in": "r²SCAN", "starting_structure": "a calculated one from the Materials Project"}, "ground_state": {"method": "r²SCAN", "program": "dft", "energy_above_hull_meV_per_atom": 0, "magnetic_order": "none"}, "notes_on_the_results": {"notes": ["ε∞ is 4.11 and ε₀ is 74.4, and 1/ε∞ − 1/ε₀, as a mean over directions, is 0.220. The longitudinal polar modes that screen most lie between 32 and 125 meV. One mean stands for them only roughly.", "Electrons, at Γ: the conductivity mass is 2.0, and α uses ⟨√m⟩² = 2.4. Summed over the polar modes, α is 4.76, and with a mean phonon of 75 meV the length √(ħ/2mω) is 4.6 Å. The polaron is bound by 382 meV, and its mass is 11. With the band's anisotropy, the coupling adds to the polaron's mass, to first order, as α = 6.88 would in a round band. By direction and band, the masses run from about 0.73 to 8.5 or more, so one mass stands for them only roughly. The polaron's mass counts as no value, since at so strong a coupling it rises steeply with any error in α, and the carrier may trap itself.", "Holes, at a point near k = (0.38, 0, −0.23): the conductivity mass is 3.6, and α uses ⟨√m⟩² = 3.3. Summed over the polar modes, α is 5.60, and with a mean phonon of 76 meV the length √(ħ/2mω) is 3.9 Å. The polaron is bound by 468 meV, and its mass is 24. With the band's anisotropy, the coupling adds to the polaron's mass, to first order, as α = 6.57 would in a round band. By direction and band, the masses run from about 1.5 to 7.5 or more, so one mass stands for them only roughly. The polaron's binding and mass count as no value, since so strongly coupled a carrier may well trap itself and hop, which a large polaron's model doesn't describe. Many carriers would lie further from the edge than the band was followed, so the conductivity mass and the polaron's mass are rough. Another valley at a point near k = (0, 0.32, 0), 0.08 eV further from the gap, is left out.", "Each band within 0.12 eV of an edge is calculated out to 0.4 Å⁻¹ from it, and interpolated smoothly between the calculated directions. The conductivity mass is from the carriers' mean squared speed in those bands, by Boltzmann's weights. Their kT is set to two fifths of the phonons' energy, so that a parabolic band's current would be carried at that energy.", "For the coupling and the range of masses, a band is taken as a parabola in each direction, which understates α and the polaron's mass where it flattens further out. Where it doesn't reach the phonons' energy, the parabola is fitted where it comes nearest to that, and is rough. In the coupling, a split-off band counts by its Boltzmann factor at 300 K, or is left out if it's over 0.04 eV away and flat in some direction. A polaron's mass is the conductivity mass times the factor that Feynman's whole solution gives for the ellipsoid that best fits its band."]}, "run_times": {"this_property": ["r²SCAN DFPT Γ-point phonons, permittivity and Born charges with their ground state (16 atoms, 48 k-points, 48-point k-mesh for the density and further k-points of its own for the field's response): 27 s on 16 vCPUs (AMD EPYC).", "r²SCAN DFPT Γ-point phonons with their ground state (16 atoms, 245 k-points): 56 s on 16 vCPUs (AMD EPYC).", "r²SCAN single point with band energies, 2 runs (16 atoms, 48 k-points): 8 s (bands at 105 k-points) and 11 s (bands at 197 k-points) on 16 vCPUs (AMD EPYC).", "r²SCAN single point with band energies, 10 runs (16 atoms, 48 k-points): from 6 s (bands at 1 k-point) to 10 s (bands at 15 k-points) on 4 vCPUs, summing to 81 s.", "Together these used 33 vCPU-minutes."]}}